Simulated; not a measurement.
{"formula": "Tl3TaS4", "space_group": "I-43m", "property": "the gap in a hybrid whose exact exchange follows the crystal's screening at every distance", "method": {"name": "a range-separated dielectric-dependent hybrid, starting from the crystal as relaxed in r²SCAN+rVV10", "program": "dft", "run_in": "DD-RSH-CAM with spin–orbit coupling", "in_general": "DD-RSH-CAM (Chen et al., 2018, Phys. Rev. Materials 2, 073803) has full exact exchange at short range, and at long range a share 1/ε∞, by r²SCAN. Elements beyond Ni bring spin–orbit coupling, except beside some lanthanides. Zero-point motion is omitted. On 37 semiconductors without O or Cu, at measured cells, its mean error was 0.16 eV, and plain HSE06's 0.22. Many oxides' gaps are 0.5 to 1 eV too wide. The DFT code gives the permittivity, the screening and the levels. Our own scripts fit the range, and find the band edges, taking levels between the k-mesh's points from a like hybrid of shorter range.", "caveats": ["Where a band edge is made of d levels whose shell isn't full, DD-RSH-CAM's gap can be far too wide: by 1 to 3 eV in the monoxides from MnO to NiO (Liu et al., 2020, J. Phys.: Condens. Matter 32, 015502). In our tests it is 0.7 eV too wide in TiO₂, whose shell is empty, and in LiCoO₂, whose cobalt has no moment, it is 6.5 eV where HSE06 gives 4.2."]}, "notes": ["The share at long range is the inverse of the electronic permittivity, which by perturbation theory in r²SCAN is 6.38.", "Where a band edge is made of d levels whose shell isn't full, DD-RSH-CAM's gap can be far too wide: by 1 to 3 eV in the monoxides from MnO to NiO (Liu et al., 2020, J. Phys.: Condens. Matter 32, 015502). In our tests it is 0.7 eV too wide in TiO₂, whose shell is empty, and in LiCoO₂, whose cobalt has no moment, it is 6.5 eV where HSE06 gives 4.2."], "structure": {"cell": {"a": 7.652}, "sites": [["Tl", "6b", 0, 0.5, 0.5], ["Ta", "2a", 0, 0, 0], ["S", "8c", 0.1718, 0.1718, 0.1718]], "relaxed_in": "r²SCAN+rVV10", "starting_structure": "a measured one from the Crystallography Open Database"}, "values": {"band_gap_by_DD-RSH-CAM_in_eV": 3.02, "excess_of_the_least_direct_gap_over_the_band_gap_by_DD-RSH-CAM_in_eV": 0.22, "electronic_permittivity_by_r²SCAN": 6.38, "inverse_range_of_the_screening_in_Å⁻¹": 1.2}, "notes_on_the_results": {"notes": ["The DFT code calculated the crystal as relaxed in r²SCAN+rVV10, with no atom moved, and made its orbitals self-consistent in the dielectric-dependent hybrid DD-RSH-CAM. Here its share of exact exchange falls from 100% at short range to 15.7% at long range, and the rest is PBE's. The share is half way down when two electrons are 0.40 Å apart.", "The inverse range, μ = 1.20 Å⁻¹, is fitted to the screening, as calculated at 958 wavevectors in the random-phase approximation on r²SCAN's bands.", "Band gap in DD-RSH-CAM, with spin–orbit coupling: 3.02 eV, indirect, from N to H. The least direct gap is 3.25 eV, at H. Without the coupling the band gap is 3.53 eV."]}, "run_times": {"this_calculation": ["r²SCAN DFPT permittivity and Born charges with their ground state (8 atoms, 4×4×4 k-mesh, 4×4×4 k-mesh for the density and further k-points of its own for the field's response): 15 s on 4 vCPUs (AMD EPYC).", "RPA@r²SCAN dielectric matrix at one q-point with its ground state (8 atoms, 2 k-points, 935 empty bands, 150 eV screening cutoff): 16 s on 16 vCPUs (Intel Xeon).", "DD-RSH-CAM single point (8 atoms, 4×4×4 k-mesh): 29 s on 16 vCPUs (Intel Xeon).", "DD-RSH-CAM's screened stand-in single point with band energies (8 atoms, 4×4×4 k-mesh, bands at 2 k-points): 27 s on 16 vCPUs (AMD EPYC).", "r²SCAN+SOC single point with band energies (8 atoms, 3×3×3 k-mesh, with a search for the band edges over many further k-points): 20 s on 16 vCPUs (Intel Xeon).", "DD-RSH-CAM+SOC single point (8 atoms, 4×4×4 k-mesh): 1.7 min on 16 vCPUs (AMD EPYC).", "DD-RSH-CAM's screened stand-in+SOC single point with band energies (8 atoms, 4×4×4 k-mesh, bands at 1 k-point): 3.4 min on 16 vCPUs (Intel Xeon).", "Together these used 1.8 vCPU-hours."]}}